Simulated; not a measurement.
{"formula": "La", "space_group": "P6_3/mmc", "property": "relaxed structure and ground state", "method": {"name": "vdW-DF-cx", "program": "VASP 6.6.1", "in_general": "The crystal is relaxed with density functional theory in VASP, a plane-wave PAW code, using vdW-DF-cx, a nonlocal van der Waals functional, with spin. DFT starts from a learned potential's guess (PET-MAD or PET-OMat) where that lies near the starting structure, and from the starting structure too where the guess goes far. A few collinear magnetic orders are tried wherever a moment survives, and the relaxation keeps the starting symmetry unless such an order lowers it. All this is at 0 K, for perfectly ordered crystals, without zero-point energy, spin–orbit coupling or a Hubbard U. VASP gives the energies, forces and stresses, and our own optimiser moves the atoms and the cell, with the stress corrected for the finite cutoff."}, "notes": ["Formation energy: 0.000 eV per atom, from double hcp La (space group P6_3/mmc)."], "structure": {"cell": {"a": 3.659, "c": 11.696}, "sites": [["La", "2a", 0, 0, 0], ["La", "2c", "1/3", "2/3", 0.25]], "relaxed_in": "vdW-DF-cx", "starting_structure": "a measured one from the Crystallography Open Database", "before_relaxation": {"space_group": "P6_3/mmc", "cell": {"a": 3.77, "c": 12.159}, "sites": [["La", "2a", 0, 0, 0], ["La", "2c", "1/3", "2/3", 0.25]]}}, "values": {"volume_Å3_per_atom": 33.9, "density_g_per_cm3": 6.8, "formation_energy_eV_per_atom": 0.0, "band_gap_eV": 0.0, "magnetic_order": "none"}, "measured": ["Measured at an unlisted temperature: a = 3.770 Å and c = 12.159 Å (Wyckoff, Crystal Structures, volume 1, 1963; COD 9008525). The relaxed volume is 9.4% smaller."], "notes_on_the_results": {"notes": ["Relaxed La: space group P6_3/mmc, 4 atoms in the primitive cell, 33.90 Å³ per atom, 6.80 g/cm³", "Neighbours: La1 has 12 La (6 at 3.61 and 6 at 3.66 Å) [cuboctahedron]. La2 has 12 La (6 at 3.61 and 6 at 3.66 Å) [anticuboctahedron].", "Magnetism: no moments. No lower state came from starting with parallel or opposed spins.", "Band gap (vdW-DF-cx): none, so it is a metal. The density of states at the Fermi level, averaged over about 0.1 eV, is 1.60 per eV per atom."]}, "run_times": {"this_calculation": ["VASP, vdW-DF-cx single point, 7 runs (light settings): from 19 s (4 atoms, 300 k-points) to 2.0 min (8 atoms, 150 k-points, spin-polarised) on 16 vCPUs, summing to 5.5 min.", "The learned potential PET-OMat, finite-difference Hessian to precondition DFT's relaxation, 2 runs (4 atoms): 12 to 13 s each on 4 vCPUs (AMD EPYC).", "VASP, vdW-DF-cx relaxation, 2 runs (4 atoms): 2.8 min (192 k-points, 5 steps) and 3.4 min (1,125 k-points, 4 steps) on 16 vCPUs (Intel Xeon).", "VASP, vdW-DF-cx single point with band energies (4 atoms, 484 k-points, bands at 90 k-points): 71 s on 16 vCPUs (Intel Xeon).", "Together these used 3.5 vCPU-hours."]}}